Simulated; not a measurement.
{"formula": "C10H9ClN2O4", "space_group": "P2_1", "property": "relaxed structure and formation energy", "method": {"name": "r²SCAN+rVV10", "program": "dft", "known_error": "On molecular and organic crystals with hydrogen in our tests, none with a Hubbard U, it put 14 formation energies 0.1 eV per atom below their measured enthalpies, and made volumes 5% too small, on average. Its competing phases and elements may have used any of our builds. Put on one zero, their energies agreed within 0.13 meV per atom in nine of ten, but about one magnetic run in fifty ended in another state."}, "notes": ["The hull is built from a list of measured and predicted phases of these elements, in the same method. Most of those were relaxed by a learned potential and then loosely by DFT, which in a few left the potential's cell as it was.", "The formation energy leaves out zero-point energy, which matters with so much hydrogen, and in our tests those of compounds rich in N–H bonds lay 0.06 to 0.19 eV per atom below their measured enthalpies.", "The cohesive energy is relative to free atoms, and not to free molecules.", "An organic compound can lie far above the hull and still keep, since its bonds change only over high barriers.", "The groups are judged by their atoms' distances, and leave out bonds to metals.", "A label such as C1 counts that element's sites, in the structure's order.", "The formation energy is relative to graphite, H₂ molecules, O₂ molecules, N₂ molecules and Cl₂ molecules.", "Our list of phases has no other structure of this formula, so none was compared.", "In a crystal of molecules, the gap in r²SCAN+rVV10 was typically 35 to 45% narrower than by G₀W₀ in our tests."], "structure": {"cell": {"a": 7.077, "b": 6.471, "c": 11.521, "beta": 106}, "sites": [["C", "2a", 0.0419, -0.0015, 0.4252], ["C", "2a", 0.0676, 0.9809, 0.3095], ["C", "2a", 0.1017, 0.5, 0.8015], ["C", "2a", 0.0948, 0.9864, 0.9226], ["C", "2a", 0.1909, 0.7175, 0.8167], ["C", "2a", 0.2017, 0.9934, 0.5265], ["C", "2a", 0.2565, 0.9584, 0.2956], ["C", "2a", 0.3419, 0.7498, 0.9408], ["C", "2a", 0.3882, 0.9707, 0.5101], ["C", "2a", 0.4178, 0.9542, 0.3962], ["H", "2a", 0.0763, 0.402, 0.2467], ["H", "2a", 0.058, 0.4557, 0.8814], ["H", "2a", 0.104, 0.5156, 0.5631], ["H", "2a", 0.1836, 0.0112, 0.6162], ["H", "2a", 0.2579, 0.7453, 0.743], ["H", "2a", 0.2763, 0.9436, 0.2058], ["H", "2a", 0.3465, 0.618, 1.0005], ["H", "2a", 0.4355, 0.435, 0.6133], ["H", "2a", 0.4889, 0.7828, 0.9334], ["O", "2a", 0.0017, 0.126, 0.9507], ["O", "2a", 0.2726, 0.926, 0.9935], ["O", "2a", 0.277, 0.4588, 0.4021], ["O", "2a", 0.4679, 0.4592, 0.2841], ["N", "2a", 0.0467, 0.8719, 0.8207], ["N", "2a", 0.4417, 0.4626, 0.3848], ["Cl", "2a", 0.2975, 0.3236, 0.7949]], "relaxed_in": "r²SCAN+rVV10", "before_relaxation": {"source": "a measured one from the Crystallography Open Database", "space_group": "P2_1", "cell": {"a": 7.237, "b": 6.673, "c": 11.713, "beta": 106.71}, "sites": [["C", "2a", 0.0489, 0, 0.4231], ["C", "2a", 0.0704, 0.9824, 0.3089], ["C", "2a", 0.0994, 0.5002, 0.801], ["C", "2a", 0.0994, 0.9711, 0.9227], ["C", "2a", 0.1873, 0.7104, 0.8163], ["C", "2a", 0.2077, 0.9933, 0.523], ["C", "2a", 0.254, 0.959, 0.2949], ["C", "2a", 0.3382, 0.7407, 0.9384], ["C", "2a", 0.3883, 0.97, 0.506], ["C", "2a", 0.4144, 0.9531, 0.3941], ["H", "2a", 0.035, 0.384, 0.234], ["H", "2a", 0.0574, 0.4674, 0.8712], ["H", "2a", 0.0736, 0.5164, 0.5677], ["H", "2a", 0.1936, 0.0041, 0.5992], ["H", "2a", 0.2438, 0.7403, 0.7516], ["H", "2a", 0.2691, 0.9473, 0.219], ["H", "2a", 0.346, 0.6226, 0.9879], ["H", "2a", 0.4626, 0.438, 0.6145], ["H", "2a", 0.4646, 0.7663, 0.9284], ["O", "2a", 0.0129, 0.1066, 0.9511], ["O", "2a", 0.2734, 0.91, 0.9914], ["O", "2a", 0.2818, 0.4582, 0.4058], ["O", "2a", 0.4656, 0.4562, 0.2906], ["N", "2a", 0.048, 0.8606, 0.8221], ["N", "2a", 0.442, 0.4606, 0.3891], ["Cl", "2a", 0.2882, 0.3286, 0.7929]]}}, "values": {"formation_energy_eV_per_atom": -0.25, "energy_above_hull_meV_per_atom": 364, "cohesive_energy_eV_per_atom": 4.88, "band_gap_eV": 2.16, "gap_is_direct": false, "least_direct_gap_eV": 2.17, "density_g_per_cm3": 1.68, "volume_Å3_per_atom": 9.75, "magnetic_order": "none", "covalent_groups_of_non_metals_per_formula_unit": {"C10H9ClN2O4": 1}, "dimensions_of_bonding": 0, "is_polar": true, "nearest_neighbours_Å": {"H–N": 1.01, "C–H": 1.08, "C–O": 1.21, "O–N": 1.22, "C–C": 1.38, "C–Cl": 1.81}, "neighbours": {"C1, C6, C7 and C10": "1 H at 1.08 to 1.09 Å and 2 C at 1.38 to 1.40 Å (C–C–C 118 to 121°)", "C2": "3 C (2 at 1.40 and 1 at 1.50 Å)", "C3": "1 H at 1.09 Å, 2 C at 1.50 and 1.53 Å (C–C–C 112°) and 1 Cl at 1.81 Å", "C4": "2 O at 1.21 and 1.36 Å and 1 N at 1.35 Å", "C5": "1 H at 1.10 Å, 1 N at 1.44 Å and 2 C at 1.53 and 1.54 Å", "C8": "2 H at 1.09 Å (110° apart), 1 O at 1.44 Å and 1 C at 1.54 Å (O–C–C 106°)", "C9": "2 C at 1.39 Å and 1 N at 1.45 Å", "H1": "1 N at 1.01 Å, facing 1 O at 1.99 Å (N–H···O 167°)", "H2, H3, H4, H5, H6, H7, H8 and H9": "1 C at 1.08 to 1.10 Å", "O1": "1 C at 1.21 Å", "O2": "2 C at 1.36 and 1.44 Å (110° apart)", "O3 and O4": "1 N at 1.22 to 1.24 Å", "N1": "1 H at 1.01 Å and 2 C at 1.35 and 1.44 Å (C–N–C 113°)", "N2": "2 O at 1.22 and 1.24 Å (123° apart) and 1 C at 1.45 Å", "Cl": "1 C at 1.81 Å"}, "lowest_mixture_of_other_formulas": [{"formula": "NH4HCO3", "space_group": "Pccn", "share_of_atoms": 0.385, "formation_energy_eV_per_atom": -0.965, "structure_is_from": "the Materials Project"}, {"formula": "C", "share_of_atoms": 0.327}, {"formula": "NH4Cl", "space_group": "P-43m", "share_of_atoms": 0.231, "formation_energy_eV_per_atom": -0.706, "structure_is_from": "the Materials Project"}, {"formula": "CO2", "space_group": "Pa-3", "share_of_atoms": 0.058, "formation_energy_eV_per_atom": -1.384, "structure_is_from": "the Materials Project"}], "energy_above_that_mixture_meV_per_atom": 364}, "measured": ["Measured at an unlisted temperature: a = 7.237 Å, b = 6.673 Å, c = 11.713 Å and β = 106.71° (Gaumet et al., Acta Crystallographica E, 2013; COD 2237925). The relaxed volume is 6.4% smaller. In the measured cell, the relaxed fractional coordinates put every atom but H within 0.13 Å of its measured place, and every H within 0.31 Å. A measured place of H is often rough, above all where it was found with X-rays, which hardly see H and put it too near the atom that it is bonded to."], "notes_on_the_results": {"notes": ["DFT reaches this structure both by itself and after a learned potential has taken the relaxation's first steps. No distortion of lower symmetry was looked for, except any that an order of spins or orbitals brings, so the crystal may be unstable against one.", "Its volume ends 6% smaller than in the measured structure from which it began. The calculation leaves out thermal and zero-point expansion.", "The strongest bonds, judged by their lengths, form separate C₁₀H₉O₄N₂Cl groups, and the shortest contact between those is H–O at 1.99 Å. Between atoms other than H it is C–O at 2.93 Å.", "No moments survive from a start with parallel spins.", "The band gap is indirect, from a point near k = (0, 0.39, 0) to a point near k = (0, 0.22, 0). At their nearest, the two edges' k-points lie 0.16 Å⁻¹ apart. The least direct gap lies at a point near k = (0, 0.36, 0). Here k is in the reciprocal axes of the conventional cell."]}, "run_times": {"relaxation_and_ground_state": ["The learned potential PET-MAD, first guess at the structure, which DFT may not use (52 atoms): 43 s on 4 vCPUs (AMD EPYC).", "r²SCAN+rVV10 single point, 2 runs (52 atoms, 24 k-points, spin-polarised): 15 to 18 s each on 16 vCPUs (AMD EPYC).", "r²SCAN+rVV10 relaxation, 4 runs (52 atoms): from 13 s (12 k-points, 7 steps) to 42 s (24 k-points, 13 steps) on 16 vCPUs (AMD EPYC), summing to 1.7 min.", "r²SCAN+rVV10 single point with band energies, 2 runs (52 atoms, 24 k-points): 20 s (bands at 37 k-points) and 28 s (bands at 63 k-points) on 16 vCPUs (AMD EPYC).", "Together these used 51 vCPU-minutes."]}}